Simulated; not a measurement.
{"formula": "Rb(NH3)2Te", "space_group": "C2/c", "property": "relaxed structure and formation energy", "method": {"name": "r²SCAN+rVV10", "program": "dft", "known_error": "On layered crystals in our tests, it missed measured formation enthalpies by 0.08 eV per atom and volumes by 1.9% on average. Its competing phases and elements may have used any of our builds. Put on one zero, their energies agreed within 0.13 meV per atom in nine of ten, but about one magnetic run in fifty ended in another state."}, "notes": ["The values with spin–orbit coupling rest on a further run, with no atom moved. All the others leave it out.", "The hull is built from a list of measured and predicted phases of these elements, in the same method. Most of those were relaxed by a learned potential and then loosely by DFT, which in a few left the potential's cell as it was.", "The formation energy leaves out zero-point energy, which matters with so much hydrogen, and in our tests those of compounds rich in N–H bonds lay 0.06 to 0.19 eV per atom below their measured enthalpies.", "A label such as H1 counts that element's sites, in the structure's order.", "Our list of phases has no other structure of this formula, so none was compared."], "caution": "Some of these results are doubtful; see the notes after them.", "values": {"formation_energy_eV_per_atom": -0.479, "energy_above_hull_meV_per_atom": 20, "cohesive_energy_eV_per_atom": 3.17, "band_gap_eV": 0.0, "states_at_fermi_level_per_eV_per_atom": 0.011, "unenhanced_sommerfeld_coefficient_mJ_per_K2_per_mol_of_atoms": 0.02, "density_g_per_cm3": 3.0, "volume_Å3_per_atom": 13.68, "magnetic_order": "none", "formation_energy_with_spin_orbit_eV_per_atom": -0.478, "band_gap_with_spin_orbit_eV": 0.0, "states_at_fermi_level_with_spin_orbit_per_eV_per_atom": 0.011, "dimensions_of_bonding": 2, "is_polar": false, "nearest_neighbours_Å": {"N–H": 1.02, "Rb–N": 2.94, "H–Te": 3.02}, "neighbours": {"Rb": "4 N (2 at 2.94 and 2 at 3.73 Å, the nearest two 103° apart), 4 Te (2 at 3.70 and 2 at 3.75 Å) and 2 Rb at 3.76 Å [2 more N at 4.29 Å]", "N": "3 H at 1.02 Å and 2 Rb at 2.94 and 3.73 Å (Rb–N–Rb 124°)", "H1": "1 N at 1.02 Å", "H2": "1 N at 1.02 Å, facing 1 N at 2.65 Å (N–H···N 113°)", "H3": "1 N at 1.02 Å, facing 1 N at 3.06 Å (N–H···N 117°, beyond van der Waals contact)", "Te": "2 H at 3.02 Å, 2 Te at 3.15 Å (Te–Te–Te 153°) and 4 Rb (2 at 3.70 and 2 at 3.75 Å)"}, "lowest_mixture_of_other_formulas": [{"formula": "NH3", "space_group": "P2_13", "share_of_atoms": 0.8, "formation_energy_eV_per_atom": -0.365, "structure_is_from": "the Materials Project"}, {"formula": "Rb2Te2", "space_group": "Pbam", "share_of_atoms": 0.2, "formation_energy_eV_per_atom": -1.033, "structure_is_from": "the Materials Project"}], "energy_above_that_mixture_meV_per_atom": 20}, "structure": {"cell": {"a": 7.356, "b": 14.03, "c": 6.132, "beta": 120.15}, "sites": [["Rb", "4e", 0, 0.0777, 0.25], ["N", "8f", 0.1772, 0.2078, 0.6859], ["H", "8f", 0.1367, 0.2759, 0.703], ["H", "8f", 0.1775, 0.2891, 0.2951], ["H", "8f", 0.2013, 0.1726, 0.8436], ["Te", "4e", 0, 0.5259, 0.25]], "relaxed_in": "r²SCAN+rVV10", "before_relaxation": {"source": "a calculated one from the Alexandria database", "space_group": "C2/c", "cell": {"a": 7.58, "b": 15.411, "c": 6.217, "beta": 122.64}, "sites": [["Rb", "4e", 0, 0.0804, 0.25], ["N", "8f", 0.1892, 0.204, 0.6903], ["H", "8f", 0.1403, 0.2616, 0.7241], ["H", "8f", 0.1706, 0.2828, 0.2901], ["H", "8f", 0.2278, 0.1639, 0.8419], ["Te", "4e", 0, 0.5286, 0.25]]}}, "notes_on_the_results": {"notes": ["DFT reaches this structure both by itself and after a learned potential has taken the relaxation's first steps. No distortion of lower symmetry was looked for, except any that an order of spins or orbitals brings, so the crystal may be unstable against one.", "The states at the Fermi level are averaged over about 0.1 eV. The mesh of k-points doesn't resolve so few, so they and the Sommerfeld coefficient are only rough.", "The strongest bonds, judged by their lengths, form layers, and the shortest contact between those is H–H at 2.44 Å. Between atoms other than H it is N–N at 3.19 Å.", "The formation energy is relative to bcc Rb, N₂ molecules, H₂ molecules and trigonal Te.", "No moments survive from a start with parallel spins.", "It has no gap, as the valence and conduction bands overlap, by at least 0.06 eV.", "With spin–orbit coupling it has no gap, as the valence and conduction bands overlap by at least 0.06 eV. Without it there is none, as they overlap by at least 0.06 eV. The two overlaps come from different k-points, so a change in them needn't all be the coupling's.", "Its bands, in r²SCAN+rVV10, touch or overlap only slightly, and that functional can close a real gap."]}, "run_times": {"relaxation_and_ground_state": ["The learned potential PET-MAD, first guess at the structure, which DFT may not use (20 atoms): 15 s on 4 vCPUs (AMD EPYC).", "r²SCAN+rVV10 single point, 4 runs (20 atoms): from 6 s (120 k-points, light settings) to 11 s (120 k-points, spin-polarised, light settings) on 16 vCPUs, summing to 34 s.", "r²SCAN+rVV10 relaxation, 7 runs (20 atoms): from 7 s (63 k-points, 2 steps) to 25 s (336 k-points, 4 steps) on 16 vCPUs, summing to 2.0 min.", "r²SCAN+rVV10 single point with band energies, 2 runs (20 atoms, 168 k-points): 8 s (bands at 10 k-points) and 29 s (bands at 222 k-points) on 16 vCPUs (Intel Xeon).", "r²SCAN+rVV10 single point with density of states (20 atoms, 64 k-points, 512-point k-mesh for the density of states): 21 s on 16 vCPUs (Intel Xeon).", "r²SCAN+rVV10+SOC single point with density of states (20 atoms, 64 k-points, 512-point k-mesh for the density of states): 37 s on 16 vCPUs (Intel Xeon).", "r²SCAN+rVV10+SOC single point with band energies (20 atoms, 64 k-points, bands at 8 k-points): 30 s on 16 vCPUs (Intel Xeon).", "Together these used 76 vCPU-minutes."]}}